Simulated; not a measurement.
{"series": "recombinative desorption, as the strain changes (reaction: Cl* + H* → HCl(g); crystal: Si₀.₇₅Ge₀.₂₅; face: (001)-2×1; cover of the other sites: none; at the two atoms of one dimer (Si–Cl and Si–H))", "what_changes": "the strain", "about": "These values are gathered from the members' own records, and the series may have further members that aren't given here. A pair of members is compared in the methods that have both. The methods disagree on it if two put it in opposite orders, each by more than any stated margin, and it's otherwise too close to tell if one is within that margin. Signs are counted likewise. A percentage is null where the mean size is within the margin. Agreement between methods doesn't show that they're right.", "quantities": [{"quantity": "the largest rise on the whole way from the reactants to the products, any desorption included, in eV", "methods_and_checks": ["Plane-wave PAW DFT on slabs in the DFT code, with no zero-point terms. A learned potential proposed the structures, r²SCAN+rVV10 converged them, and any other method is a single point on those. This sort of step missed our check against measurements. Against 6 measured barriers to the desorption of H₂ from Si, Ge and diamond, and of HCl and HBr from Ge, with zero-point terms added and the lowest of our mechanisms for each, r²SCAN+rVV10 was off by 0.33 eV on average (15% of their mean size), and too high in 4. On the same structures the error was 0.34 eV (15%) in HSE06-D3(BJ), 0.43 eV (19%) in rev-vdW-DF2, 0.49 eV (21%) in RPBE. Of 8 differences over 0.3 eV between those cases, r²SCAN+rVV10 had the right sign in 8, and was off by 0.63 eV (39%) on average. Most of the references rest on desorption peaks with an assumed prefactor, and are uncertain by about 15%. The largest misses, on diamond, are each for one mechanism. RPBE has no dispersion term, so can put a state that dispersion binds, as it does a large adsorbed molecule, far too high. The methods' agreement is therefore also counted without it."], "members": [{"member": "that of growth on Si", "note": "No saddle was found. Its own record lists a doubt.", "r²SCAN+rVV10": 2.86, "HSE06-D3(BJ)": 2.78, "rev-vdW-DF2": 2.58, "RPBE": 2.24}, {"member": "none", "note": "Its own record lists a doubt.", "r²SCAN+rVV10": 2.88, "HSE06-D3(BJ)": 2.8, "rev-vdW-DF2": 2.6, "RPBE": 2.3}], "agreement": {"margin": 0.03, "all methods but RPBE": {"on_each_member's_sign": {"agree": 2, "disagree": 0}, "on_each_pair's_order": {"agree": 0, "disagree": 0, "too_close_to_tell": 1}}, "all methods": {"on_each_member's_sign": {"agree": 2, "disagree": 0}, "on_each_pair's_order": {"agree": 0, "disagree": 0, "too_close_to_tell": 1}}, "HSE06-D3(BJ) against r²SCAN+rVV10": {"on_each_member's_sign": {"agree": 2, "disagree": 0}, "on_each_pair's_order": {"agree": 0, "disagree": 0, "too_close_to_tell": 1}, "mean_difference": -0.08, "mean_absolute_difference_as_percent_of_the_mean_size": 2.8, "mean_absolute_difference_in_changes_between_members_as_percent_of_their_mean_size": null}, "rev-vdW-DF2 against r²SCAN+rVV10": {"on_each_member's_sign": {"agree": 2, "disagree": 0}, "on_each_pair's_order": {"agree": 0, "disagree": 0, "too_close_to_tell": 1}, "mean_difference": -0.28, "mean_absolute_difference_as_percent_of_the_mean_size": 9.8, "mean_absolute_difference_in_changes_between_members_as_percent_of_their_mean_size": null}, "RPBE against r²SCAN+rVV10": {"on_each_member's_sign": {"agree": 2, "disagree": 0}, "on_each_pair's_order": {"agree": 0, "disagree": 0, "too_close_to_tell": 1}, "mean_difference": -0.6, "mean_absolute_difference_as_percent_of_the_mean_size": 20.9, "mean_absolute_difference_in_changes_between_members_as_percent_of_their_mean_size": null}}}, {"quantity": "the reaction energy, in eV", "methods_and_checks": ["Plane-wave PAW DFT on slabs in the DFT code, with no zero-point terms. A learned potential proposed the structures, r²SCAN+rVV10 converged them, and any other method is a single point on those. This sort of step missed our check against measurements. Against 6 measured barriers to the desorption of H₂ from Si, Ge and diamond, and of HCl and HBr from Ge, with zero-point terms added and the lowest of our mechanisms for each, r²SCAN+rVV10 was off by 0.33 eV on average (15% of their mean size), and too high in 4. On the same structures the error was 0.34 eV (15%) in HSE06-D3(BJ), 0.43 eV (19%) in rev-vdW-DF2, 0.49 eV (21%) in RPBE. Of 8 differences over 0.3 eV between those cases, r²SCAN+rVV10 had the right sign in 8, and was off by 0.63 eV (39%) on average. Most of the references rest on desorption peaks with an assumed prefactor, and are uncertain by about 15%. The largest misses, on diamond, are each for one mechanism. RPBE has no dispersion term, so can put a state that dispersion binds, as it does a large adsorbed molecule, far too high. The methods' agreement is therefore also counted without it."], "members": [{"member": "that of growth on Si", "note": "Its own record lists a doubt.", "r²SCAN+rVV10": 2.86, "HSE06-D3(BJ)": 2.78, "rev-vdW-DF2": 2.58, "RPBE": 2.24}, {"member": "none", "note": "Its own record lists a doubt.", "r²SCAN+rVV10": 2.88, "HSE06-D3(BJ)": 2.8, "rev-vdW-DF2": 2.6, "RPBE": 2.27}], "agreement": {"margin": 0.03, "all methods but RPBE": {"on_each_member's_sign": {"agree": 2, "disagree": 0}, "on_each_pair's_order": {"agree": 0, "disagree": 0, "too_close_to_tell": 1}}, "all methods": {"on_each_member's_sign": {"agree": 2, "disagree": 0}, "on_each_pair's_order": {"agree": 0, "disagree": 0, "too_close_to_tell": 1}}, "HSE06-D3(BJ) against r²SCAN+rVV10": {"on_each_member's_sign": {"agree": 2, "disagree": 0}, "on_each_pair's_order": {"agree": 0, "disagree": 0, "too_close_to_tell": 1}, "mean_difference": -0.08, "mean_absolute_difference_as_percent_of_the_mean_size": 2.8, "mean_absolute_difference_in_changes_between_members_as_percent_of_their_mean_size": null}, "rev-vdW-DF2 against r²SCAN+rVV10": {"on_each_member's_sign": {"agree": 2, "disagree": 0}, "on_each_pair's_order": {"agree": 0, "disagree": 0, "too_close_to_tell": 1}, "mean_difference": -0.28, "mean_absolute_difference_as_percent_of_the_mean_size": 9.8, "mean_absolute_difference_in_changes_between_members_as_percent_of_their_mean_size": null}, "RPBE against r²SCAN+rVV10": {"on_each_member's_sign": {"agree": 2, "disagree": 0}, "on_each_pair's_order": {"agree": 0, "disagree": 0, "too_close_to_tell": 1}, "mean_difference": -0.615, "mean_absolute_difference_as_percent_of_the_mean_size": 21.4, "mean_absolute_difference_in_changes_between_members_as_percent_of_their_mean_size": null}}}]}